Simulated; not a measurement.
{"material": "amorphous SiO₂/largely crystalline HfO₂ with an oxide layer of Cs, at 3.6×10¹⁴ cations/cm²", "family": "thinner and thicker dipole layers between amorphous silica and largely crystalline hafnia", "design": {"dopant": "Cs", "codopant": null, "share": 50, "cations": 4}, "added_cations_1e14_per_cm2": {"Cs": 3.63}, "method": "Learned potentials made this structure. NEP89 quenched the two films, and PET-MAD relaxed them, and then, with every mass set to 25 u, melted the middle of the stack at 5000 K, held it at 3200 K for 4.5 ps, cooled it to 1400 K in 9 ps and then to 100 K, and relaxed it. r²SCAN at 500 eV (PAW, Γ point, dipole correction) then relaxed it for up to 12 steps, towards 0.12 eV/Å. Atoms tagged 0 stayed where the potentials put them, and those tagged 2 moved as one body. The undoped stacks' and crystalline oxides' values were calculated beforehand in the DFT code, with the same PAW files. A threshold shift is the vacuum step of a blank, which is the same stack with a layer of HfO₂, less this stack's. The blank's layer has as many cations as this one. What HSE06 adds to the blank is taken from a blank with eight. No cell was tested for whether bonds still join the silica to the hafnia.", "check_against_measurements": "At this dose the method failed its check. With La, Al and Y, mean shifts from the blank were 0.165 V off, where predicting no shift gives 0.166, though the three came out in the measured order. From the stack with no layer, which wasn't the check's zero, they were 0.05 V off. The measured values were interpolated or scaled from other doses, and the other elements and quantities are unchecked at this one. No measured shift was compared for Cs.", "limits": "There is no silicon channel, gate metal or fixed charge, and the layer was put at the interface by hand. The potentials have no explicit long-range electrostatics. PET-MAD's energies favour large dipoles more than r²SCAN's do, so it probably exaggerates differences between layers. The slab's free faces can set its gap. The melt's height is fixed by an assumed volume for each oxide, which the added thickness mostly repeats.", "note": "This is one small glass. Its step scatters from glass to glass by 0.6 to 1.2 V, depending on the layer, so only the mean of many is a prediction. A state's shares are as the DFT code divides it among the atoms, and another division would give other shares.", "zero_of_the_shifts": "The blank only adds HfO₂ to HfO₂, which should shift nothing, yet its vacuum step lies 0.21 ± 0.05 V from that of the stack with no layer, for an unknown cause. So the zero of these shifts is unsure by about that much, and those from the blank were mostly more negative than the measured ones.", "threshold_shift_of_all_cells_V": {"mean": -1.535, "standard_error": 0.116, "cells": 126, "mean_from_the_stack_with_no_layer": -1.317}, "r2SCAN": {"vacuum_step_hafnia_less_silica_eV": -0.806, "slab_gap_eV": 3.853, "highest_filled_state_shares": {"O": 0.91, "Si": 0.0, "Hf": 0.05, "Cs": 0.04}, "lowest_empty_state_shares": {"O": 0.4, "Si": 0.0, "Hf": 0.59, "Cs": 0.0}, "threshold_shift_V": -1.186, "largest_force_left_eV_per_angstrom": 0.08, "dopants": {"Cs": {"effective_coordination_number": 6.21, "oxygen_bond_angstrom": 3.207, "share_of_its_oxygens_on_Si": 0.45, "share_of_its_oxygens_on_Hf": 0.59}}, "Si_O_Si_bridges": 48, "oxygens_on_one_Si": 1, "O_O_bonds": 0}, "structure_from_the_learned_potentials": {"cell_angstrom": [10.5, 10.5, 29.0], "elements": "O O O Si O Si O Si O O O Si Si O Si O Si O O Si O O O Si Si O O O Si Si O Si O Si O Si O Si O Si O O Si O Si O O O O Si O O O O O O O O O O Si O Si O Si O O O O O Si O Hf Hf O Hf O O O O O O Hf O Hf Hf O Hf O Hf O O O O O Hf Hf Hf O O Hf O Hf O O O O Hf Hf O O O Hf O O O Hf O O Hf O O O Hf O O O O O O Hf O Hf O O O Hf O O Hf O O Hf O Cs O Cs Cs Cs O", "tags": "111010011010001111101001000000111001010101100100101101010011110010001110222112122122121111221112111212121121212122121122212221212111212212121221111111", "positions_angstrom": [[2.64, 5.811, 10.196], [3.418, 1.62, 12.012], [4.835, 0.582, 10.175], [3.048, 6.274, 8.719], [5.793, 6.211, 10.313], [3.704, 4.766, 6.254], [3.866, 1.414, 7.764], [3.625, 0.072, 11.277], [10.185, 8.887, 12.734], [5.513, 8.206, 5.639], [6.51, 5.042, 12.418], [8.765, 9.824, 6.572], [5.03, 0.634, 8.581], [2.208, 0.648, 5.815], [1.096, 8.714, 11.876], [4.811, 9.671, 12.109], [5.66, 7.42, 9.221], [7.642, 9.815, 11.881], [8.578, 1.504, 10.07], [8.962, 6.721, 6.763], [4.156, 6.547, 12.376], [8.94, 5.704, 8.043], [10.147, 10.12, 5.727], [2.748, 5.972, 11.787], [7.987, 1.631, 8.558], [7.657, 6.452, 5.792], [0.04, 3.918, 9.2], [5.44, 9.821, 7.69], [5.764, 9.775, 6.083], [8.961, 4.293, 8.839], [2.294, 9.74, 12.28], [6.24, 9.081, 11.608], [0.665, 1.232, 9.539], [3.611, 1.467, 6.164], [2.461, 5.691, 5.651], [5.707, 6.356, 11.928], [8.666, 0.412, 7.762], [8.953, 2.008, 11.549], [1.766, 6.825, 7.898], [1.236, 10.206, 9.387], [6.324, 6.992, 7.837], [7.815, 4.327, 10.077], [3.531, 3.113, 11.338], [6.371, 1.542, 8.631], [6.106, 6.777, 6.231], [9.42, 0.896, 12.628], [8.414, 3.063, 7.909], [5.112, 5.533, 5.828], [2.748, 10.2, 9.898], [1.471, 6.856, 6.289], [6.244, 8.692, 10.019], [0.559, 9.056, 10.354], [4.819, 0.511, 5.487], [2.89, 4.369, 12.295], [8.879, 8.308, 7.168], [5.125, 3.453, 10.963], [3.632, 4.993, 7.874], [3.628, 3.132, 5.841], [1.595, 7.103, 12.167], [10.376, 2.853, 11.464], [8.89, 9.89, 12.927], [6.44, 7.68, 12.467], [1.202, 9.896, 6.234], [1.726, 8.403, 5.754], [6.729, 3.872, 11.264], [1.096, 9.805, 7.838], [4.09, 7.516, 8.917], [7.354, 10.024, 5.755], [7.603, 2.756, 12.067], [2.376, 3.082, 10.173], [0.786, 2.758, 10.079], [10.402, 6.494, 6.021], [4.157, 9.379, 23.079], [9.414, 9.374, 23.091], [5.304, 0.626, 23.513], [7.764, 0.536, 15.846], [10.024, 6.118, 18.237], [0.377, 2.374, 21.694], [2.181, 7.64, 19.639], [5.629, 5.878, 21.694], [5.3, 4.129, 23.508], [7.308, 7.654, 19.746], [4.153, 5.876, 23.078], [8.159, 2.374, 21.508], [3.038, 9.518, 19.307], [1.495, 0.626, 21.976], [6.952, 4.081, 19.871], [0.834, 7.592, 17.728], [7.358, 5.089, 17.041], [0.531, 4.454, 17.945], [0.38, 9.376, 21.696], [8.155, 5.878, 21.507], [4.666, 9.041, 18.316], [9.342, 3.385, 18.493], [1.61, 4.196, 19.844], [1.489, 7.625, 21.972], [7.994, 2.286, 19.443], [2.773, 2.429, 19.359], [5.099, 6.232, 18.762], [2.863, 0.631, 23.451], [8.435, 3.467, 16.591], [0.057, 7.62, 23.506], [5.68, 0.194, 18.0], [5.299, 7.626, 23.509], [4.072, 0.953, 18.978], [6.832, 0.513, 19.845], [8.118, 0.626, 23.469], [6.973, 5.823, 18.879], [4.154, 2.376, 23.081], [9.378, 0.775, 19.477], [2.902, 5.872, 21.489], [0.818, 7.693, 15.887], [1.491, 4.124, 21.974], [2.908, 9.387, 21.491], [8.323, 9.742, 14.415], [5.635, 9.379, 21.699], [0.345, 0.51, 18.102], [10.032, 9.017, 18.501], [2.86, 4.127, 23.447], [9.411, 2.372, 23.09], [0.374, 5.873, 21.69], [2.133, 5.786, 17.677], [8.114, 7.627, 23.464], [6.745, 4.127, 21.99], [0.056, 4.123, 23.508], [7.13, 2.059, 17.643], [2.907, 2.374, 21.49], [9.629, 0.998, 16.597], [2.86, 7.628, 23.441], [7.494, 9.765, 17.572], [8.305, 9.394, 19.364], [1.873, 9.646, 17.688], [9.409, 5.872, 23.09], [1.44, 2.327, 17.841], [8.113, 4.125, 23.464], [8.163, 9.384, 21.508], [3.288, 5.675, 19.309], [0.061, 0.623, 23.511], [1.652, 0.588, 19.882], [6.749, 0.627, 21.993], [5.701, 0.454, 16.049], [5.634, 2.376, 21.7], [6.744, 7.627, 21.991], [3.982, 3.848, 18.81], [3.637, 8.628, 15.083], [10.255, 4.112, 16.112], [9.291, 6.486, 14.413], [4.852, 3.536, 15.827], [1.116, 1.97, 14.378], [7.771, 2.393, 15.079]]}, "structure_after_r2SCAN": {"cell_angstrom": [10.5, 10.5, 29.0], "elements": "O O O Si O Si O Si O O O Si Si O Si O Si O O Si O O O Si Si O O O Si Si O Si O Si O Si O Si O Si O O Si O Si O O O O Si O O O O O O O O O O Si O Si O Si O O O O O Si O Hf Hf O Hf O O O O O O Hf O Hf Hf O Hf O Hf O O O O O Hf Hf Hf O O Hf O Hf O O O O Hf Hf O O O Hf O O O Hf O O Hf O O O Hf O O O O O O Hf O Hf O O O Hf O O Hf O O Hf O Cs O Cs Cs Cs O", "tags": "111010011010001111101001000000111001010101100100101101010011110010001110222112122122121111221112111212121121212122121122212221212111212212121221111111", "positions_angstrom": [[2.668, 5.774, 10.186], [3.45, 1.574, 11.995], [4.868, 0.541, 10.167], [3.048, 6.274, 8.719], [5.791, 6.178, 10.298], [3.704, 4.766, 6.254], [3.866, 1.414, 7.764], [3.669, 0.027, 11.27], [10.284, 8.814, 12.716], [5.513, 8.206, 5.639], [6.525, 4.983, 12.404], [8.765, 9.824, 6.572], [5.03, 0.634, 8.581], [2.208, 0.648, 5.815], [1.173, 8.647, 11.847], [4.885, 9.658, 12.107], [5.663, 7.402, 9.228], [7.714, 9.725, 11.932], [8.578, 1.491, 10.065], [8.962, 6.721, 6.763], [4.185, 6.48, 12.368], [8.94, 5.704, 8.043], [10.147, 10.12, 5.727], [2.78, 5.909, 11.779], [7.987, 1.631, 8.558], [7.657, 6.452, 5.792], [0.04, 3.918, 9.2], [5.44, 9.821, 7.69], [5.764, 9.775, 6.083], [8.961, 4.293, 8.839], [2.378, 9.671, 12.242], [6.301, 9.027, 11.623], [0.668, 1.214, 9.536], [3.611, 1.467, 6.164], [2.461, 5.691, 5.651], [5.733, 6.301, 11.915], [8.666, 0.412, 7.762], [8.992, 1.965, 11.545], [1.766, 6.825, 7.898], [1.265, 10.198, 9.386], [6.324, 6.992, 7.837], [7.832, 4.301, 10.089], [3.554, 3.064, 11.314], [6.371, 1.542, 8.631], [6.106, 6.777, 6.231], [9.504, 0.822, 12.565], [8.414, 3.063, 7.909], [5.112, 5.533, 5.828], [2.782, 10.211, 9.875], [1.471, 6.856, 6.289], [6.286, 8.655, 10.03], [0.623, 9.018, 10.335], [4.819, 0.511, 5.487], [2.91, 4.31, 12.269], [8.879, 8.308, 7.168], [5.152, 3.396, 10.95], [3.632, 4.993, 7.874], [3.628, 3.132, 5.841], [1.643, 7.049, 12.142], [10.396, 2.832, 11.452], [9.002, 9.821, 12.92], [6.464, 7.617, 12.467], [1.202, 9.896, 6.234], [1.726, 8.403, 5.754], [6.754, 3.808, 11.268], [1.096, 9.805, 7.838], [4.09, 7.516, 8.917], [7.354, 10.024, 5.755], [7.638, 2.702, 12.085], [2.393, 3.041, 10.152], [0.796, 2.746, 10.065], [10.402, 6.494, 6.021], [4.865, 9.094, 23.223], [10.121, 9.089, 23.236], [6.011, 0.341, 23.657], [8.338, 0.373, 16.023], [10.712, 5.851, 18.385], [1.085, 2.089, 21.839], [2.852, 7.353, 19.787], [6.337, 5.593, 21.838], [6.007, 3.844, 23.653], [7.995, 7.397, 19.894], [4.861, 5.591, 23.223], [8.867, 2.089, 21.652], [3.694, 9.242, 19.46], [2.202, 0.341, 22.121], [7.636, 3.79, 20.016], [1.527, 7.316, 17.879], [8.003, 4.889, 17.224], [1.209, 4.181, 18.072], [1.088, 9.091, 21.84], [8.862, 5.593, 21.652], [5.317, 8.746, 18.474], [10.029, 3.123, 18.637], [2.288, 3.912, 19.984], [2.197, 7.34, 22.117], [8.686, 2.017, 19.585], [3.437, 2.143, 19.509], [5.77, 5.957, 18.958], [3.571, 0.346, 23.596], [9.077, 3.278, 16.755], [0.764, 7.336, 23.651], [6.325, -0.112, 18.189], [6.007, 7.342, 23.654], [4.747, 0.659, 19.185], [7.519, 0.243, 19.984], [8.825, 0.342, 23.614], [7.643, 5.559, 19.082], [4.862, 2.091, 23.225], [10.061, 0.5, 19.589], [3.61, 5.588, 21.634], [1.468, 7.442, 16.034], [2.198, 3.839, 22.118], [3.616, 9.102, 21.636], [8.574, 9.653, 14.448], [6.342, 9.094, 21.844], [1.014, 0.24, 18.21], [10.702, 8.732, 18.625], [3.568, 3.842, 23.592], [10.119, 2.087, 23.235], [1.082, 5.588, 21.835], [2.818, 5.502, 17.815], [8.822, 7.342, 23.609], [7.453, 3.842, 22.134], [0.764, 3.838, 23.653], [7.839, 1.813, 17.772], [3.615, 2.089, 21.635], [10.279, 0.678, 16.706], [3.568, 7.343, 23.586], [8.149, 9.504, 17.705], [8.991, 9.134, 19.498], [2.548, 9.368, 17.828], [10.116, 5.587, 23.234], [2.123, 2.05, 17.963], [8.821, 3.84, 23.608], [8.871, 9.099, 21.653], [3.956, 5.391, 19.464], [0.768, 0.338, 23.656], [2.313, 0.31, 20.018], [7.457, 0.342, 22.138], [6.286, 0.275, 16.262], [6.341, 2.091, 21.845], [7.452, 7.342, 22.135], [4.653, 3.559, 18.965], [4.01, 8.649, 15.085], [10.892, 3.896, 16.254], [9.619, 6.616, 14.881], [5.419, 3.34, 16.085], [1.301, 1.852, 14.297], [8.458, 2.212, 15.219]]}, "run_times": ["melt and quench of 2 cells with the learned potential PET-MAD, 64 runs (150 atoms): 2,106 to 4,467 s each on 4 vCPUs (AMD EPYC, Intel Xeon).", "r²SCAN relaxation, 127 runs (150 atoms): 109 to 1,030 s each on 16 vCPUs (AMD EPYC, Intel Xeon).", "HSE06 single point, 4 runs (150 atoms): 405 to 669 s each on 16 vCPUs (AMD EPYC, Intel Xeon)."]}